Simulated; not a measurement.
{"series": "Competing phases: rutile TiO₂ with n times 1 Pb for Ti and 2 interstitial H, in the lowest arrangement found, stress-free", "what_changes": "the share", "about": "These values are gathered from the members' own records, and the series may have further members that aren't given here. A pair of members is compared in the methods that have both. The methods disagree on it if two put it in opposite orders, each by more than any stated margin, and it's otherwise too close to tell if one is within that margin. Signs are counted likewise. A percentage is null where the mean size is within the margin. Agreement between methods doesn't show that they're right.", "quantities": [{"quantity": "the anatase phase's energy over the rutile one's, in meV per formula unit", "methods_and_checks": [{"for": ["n = 0"], "about": "DFT in VASP at 0 K, in small ordered cells, from structures that the learned potential PET-MAD proposed. Each functional has its own relaxations, but for HSE06, which is on the r²SCAN+rVV10 structures. Of the checks against measurements that bear on such cells, r²SCAN+rVV10 passed none and missed 1, as the members' records say. Every method here puts undoped anatase, brookite and α-PbO₂-type TiO₂ below rutile, though all three are measured to lie above it."}, {"for": ["n = 1 in 16 formula units, Ti₁₅PbH₂O₃₂", "n = 1 in 8 formula units, Ti₇PbH₂O₁₆"], "about": "DFT in VASP at 0 K, in small ordered cells, from structures that the learned potential PET-MAD proposed. Each functional has its own relaxations, but for HSE06, which is on the r²SCAN+rVV10 structures. Of the checks against measurements that bear on such cells, r²SCAN+rVV10 passed none and missed 1, as the members' records say. A doped cell is one arrangement in one shape of cell, either of which can decide the sign of a change. Every method here puts undoped anatase, brookite and α-PbO₂-type TiO₂ below rutile, though all three are measured to lie above it."}], "members": [{"member": "n = 0", "r²SCAN+rVV10": -4.3, "PBEsol": -62.8, "LDA": -34.6, "HSE06": -91.3}, {"member": "n = 1 in 16 formula units, Ti₁₅PbH₂O₃₂", "r²SCAN+rVV10": -18.7, "PBEsol": -68.7, "LDA": -37.1, "HSE06": -113.1}, {"member": "n = 1 in 8 formula units, Ti₇PbH₂O₁₆", "note": "The rutile cell ends in another form in PBEsol than in the LDA, so their values are for different structures, in which some distances differ by about 0.5 Å or more, even at one volume.", "r²SCAN+rVV10": -75.8, "PBEsol": -97.3, "LDA": -97.4, "HSE06": -117.5}], "agreement": {"margin": 1.5, "all methods": {"on_each_member's_sign": {"agree": 3, "disagree": 0}, "on_each_pair's_order": {"agree": 3, "disagree": 0}}, "PBEsol against r²SCAN+rVV10": {"on_each_member's_sign": {"agree": 3, "disagree": 0}, "on_each_pair's_order": {"agree": 3, "disagree": 0}, "mean_difference": -43.3, "mean_absolute_difference_as_percent_of_the_mean_size": 131.6, "mean_absolute_difference_in_changes_between_members_as_percent_of_their_mean_size": 51.7}, "LDA against r²SCAN+rVV10": {"on_each_member's_sign": {"agree": 3, "disagree": 0}, "on_each_pair's_order": {"agree": 3, "disagree": 0}, "mean_difference": -23.4, "mean_absolute_difference_as_percent_of_the_mean_size": 71.2, "mean_absolute_difference_in_changes_between_members_as_percent_of_their_mean_size": 16.6}, "HSE06 against r²SCAN+rVV10": {"on_each_member's_sign": {"agree": 3, "disagree": 0}, "on_each_pair's_order": {"agree": 3, "disagree": 0}, "mean_difference": -74.4, "mean_absolute_difference_as_percent_of_the_mean_size": 225.8, "mean_absolute_difference_in_changes_between_members_as_percent_of_their_mean_size": 73.7}}}]}